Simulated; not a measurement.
{"film": "CuAl2", "face": "θ-CuAl₂(001)", "precursor": "Cu(P(CH3)3)Cp", "co_reactants": ["AlH3(N(CH3)3)"], "abbreviations": {"CpH": "cyclopentadiene, C5H6", "Cp": "cyclopentadienyl, C5H5"}, "about": "A calculated cycle of thermal atomic layer deposition (ALD), in growth on one face of the film itself, so it says nothing of nucleation on another material. Its values are calculated, and use a measurement only where they say so. The precursor and the process may never have been tried, and volatility wasn't calculated. * marks an adsorbed species, (g) a gas and (s) a solid. Formulas show which atoms are joined, and no multiple bonds.", "caveat": "In rev-vdW-DF2's tests of this slab with Cl, CO and an adatom, a finer k-mesh than the energies' moved an energy of adsorption by up to 0.07 eV (5.8%), a wider cell (where the site was the same) by 0.02 eV (1.8%), and more held layers by 0.10 eV (8.0%), where the percentages are of those energies' mean size. The film is taken to be this form of the crystal, though it may grow in another, or be amorphous.", "series": ["Thermal ALD on θ-CuAl₂(001) with AlH3(N(CH3)3), in which the metal's precursor changes", "Thermal ALD on θ-CuAl₂(001) from Cu(P(CH3)3)Cp, in which the co-reactant changes", "Thermal ALD from Cu(P(CH3)3)Cp and AlH3(N(CH3)3), in which the film or its face changes"], "conditions": "Cu(P(CH3)3)Cp at 10 Pa for 2 s, then AlH3(N(CH3)3) at 100 Pa for 10 s, each followed by 5 s in vacuum.", "method": {"slab": "The slab was cut from the crystal at rev-vdW-DF2's lattice (a = 6.044, c = 4.870 Å), and is 7.1 Å thick, with its lowest 55% of atoms held and Al outermost. In rev-vdW-DF2 it had the lowest surface energy of 29 endings of 9 low-index faces that aren't polar, each in its smallest cell, at chemical potentials midway between those of the film's equilibria with its two neighbouring solids.", "dft": "Plane-wave PAW DFT in our DFT code. Each adsorbed fragment and each step was calculated alone on a slab about 11 to 14 Å wide. Learned potentials proposed poses and paths, and rev-vdW-DF2 gave the structures and the adsorbates' harmonic vibrations. r²SCAN+rVV10, optB88-vdW and RPBE are single points on those. optB88-vdW is close kin to rev-vdW-DF2, so their agreement shows little. RPBE has no dispersion, and can leave a molecule unbound on those structures, which acts as a false barrier to its landing, so its kinetics means little for bulky precursors.", "network": "The steps were listed by rule: the loss of each ligand, the scissions of small fragments, chosen transfers of H and of ligands, and the ways to volatile products. A step outside that list may be faster. A metal complex or silane that any of our cycles doses is taken only in the pose in which it lands, even where a step makes it on the face. Some have a form that is lower by 0.2 to about 2 eV, so such a step can be far too slow. A larger ligand breaks down only by the one or two routes that a rough search with the learned potential PET-MAD found easiest, and takes H in one order. That choice matters: for one Ru precursor, adding other cycles' carbon fragments cut the growth 7 to 600 times, and the precursor's own deposition thousands of times. The co-reactant by itself runs on all this cycle's steps, which depend on the precursor's ligands, so its own deposit, and whether growth counts as self-limited, can differ greatly between cycles on one face.", "rates": "Harmonic transition-state theory, on the adsorbates' own modes less a saddle's lowest, with those under 50 cm⁻¹ raised to that, and ideal gases with their full entropy. There's no tunnelling, and equivalent paths count once. Diffusion and a molecule's landing in its adsorbed state are assumed to have no barrier. An atom joins or leaves a solid, with no barrier, as a bare adatom. On a flat face a lone one usually lies well above the solid, so the last ligand may leave more easily at a real step or island. A metal atom can also do so with one of the face's O, as at a kink, and in a further run with one halogen. Either can give etching, which may or may not be real. Where DFT's layers of a compound film's own elements, or of Al or Zn, gather into islands, atoms also pass straight between those and the solids, which can speed etching as well as growth, though a step's values are a lone adatom's. Other atoms first have to leave theirs.", "simulation": "Our own mean-field rate equations, with 15 sites a nm² and nothing fitted to measurements, ran from the clean face for up to 100 cycles. Residues can go on building up for thousands, so even a growth that isn't marked as still changing may later fall, or stop. By-products never return, one with a metal, Si or B but no C or H leaves no faster than its vapour pressure in that functional allows (where it isn't also a reactant, and the calculated solids and 100 Pa of O2 can make it up; RPBE's is often many powers of ten above the others', and can give false etching), and the face keeps its structure. In a cycle, residues stay on top and block the face, and a solid that their chemical potentials favour is only noted. The precursor was also run by itself, on the steps that all its cycles on this face share, and once more with its metal's carbides, nitrides, oxides and phosphides free to grow and one atomic layer of the film within reach. Any carbon of its own can also become graphite, with no barrier, in a third such run, and in no other. In those three its own O, and its N except on a nitride, are crowded as its other fragments are. No other solid has a surface of its own, so the model can miss the growth of an oxide that ends a real window. The cycles ended sooner only where they repeated exactly, or were very slow to integrate. Any others are marked as still changing if their deposit varied by over 5% plus 0.005 atoms a nm² in the last 30, unless they swing. A swing's mean can depend on the time steps. The metal and each calculated compound of the film's two elements can grow, with no barrier to nucleation or to mixing, though a bare metal atom reaches a compound only through its pure solid, and one atomic layer of the earlier film can react in each cycle, or in the whole of a reactant's run by itself. Many windows rest on that depth. Bare foreign adatoms that are under 1e-20 a site name no solid, unless the face also holds islands of them, or bare carbon chains.", "crowding": "A fragment's binding weakens as in DFT's layers of it, or of one with the same two or more atoms other than H, and steeply beyond the densest, which a small cell can make too sharp for a large ligand. Any other, and NH3, is raised by the layer's spreading pressure times its van der Waals footprint, and if it's volatile by at most its binding. Any attraction in DFT's layers is left out, unless single atoms gather into islands. A gas with a calculated vapour pressure counts as volatile above 1e-4 Pa, a sharp switch that can itself start or stop the growth. Only this cycle's own layers lend their curves, so another cycle on this face may crowd the same fragment differently. A molecule that may lie on top of the layer takes almost no room, so one that evaporates slowly can pile up past a layer. A metal complex's saddle is raised as its reactants are, and any other by the mean of its two sides. There are no hydrogen bonds between unlike species, so NH3 and H2O are hindered too much. In 5678 of our rev-vdW-DF2 calculations of a fragment or a saddle in a layer of another, made after this rule was chosen, the mean rise was 0.52 eV, and 0.80 eV by this rule, whose mean error was 0.50 eV (77% of the rises' mean size). 40% of those layers were of O, CO, Cl or F, and 75% on pure metals. A full layer can jam, since a step's products need their whole size in it, which can give a false lack of growth. Growth can be very sensitive to those sizes: making one residue 7% smaller cut one cycle's a hundredfold, and giving fragments that differ only in H their own sizes, in place of one, moved some onsets by over 200 K, in several functionals alike. The model also assumes that H crowds only H, that bare metal atoms crowd only each other, that a co-reactant's own O, N, halogen, Si, B, Al or Zn species crowd only each other (but for O beside a halide or oxide precursor), and that all the rest crowd each other. In DFT's layers those groups do crowd each other. The assumption stands in for a real layer's defects and for reactions on top of it, so the groups' amounts can add up to more than a real face holds. One further run has a single group. Where a layer was calculated in two cells, and its lone fragment binds more strongly in the wider one than in the narrower, that gain is left out, as is any smaller repulsion. Once off its Al, the alane's amine is crowded with the precursor's residues, on its own layer's curve, but is raised by at most its binding."}, "checks_against_measurements": ["This model missed our pass mark against published processes (70% of each outcome right, and temperatures within 50 K, better than guessing their median and 75% in order). So did an earlier version, whose cases guided its changes. It ran at its own doses, on flat faces, and is fitted to no case, but wasn't built blind to any. Growth counted, self-limited or not, at any temperature that the paper tried, unless one foreign solid stayed favoured. The figures are rev-vdW-DF2's. Its new cases are too few for a pass. Of 6 processes that grew the metal, it grew it in 3, but all of those are just old cases with one more dose. In 6 that grew an oxide or a nitride, it grew no metal, but nothing else either. For 7 precursors, its temperatures of decomposition were a mean 219 K from the published ones (42% of the absolute temperature; +162 K with its sign), or 120 K (23%; +40 K) if their carbon can become graphite, against 85 K for guessing their median. Many of the published ones are only upper bounds, and one is disputed. On the old cases, which are no test of the changes, it grew the metal in 19 of the 24 that did (RPBE in 4, and rev-vdW-DF2 in 2 if every adsorbate crowds every other), and wrongly in 3 of the 11 that didn't. It was off by 78 K (16%; +58 K) in 18 lowest reported temperatures of growth, against 47 K for guessing, and by 267 K (50%; +255 K) in 8 of decomposition, or 126 K (24%; +37 K) with graphite, against 86 K. Temperatures outside 50 to 650 °C count as those ends, and without graphite 9 of the 15 precursors didn't decompose below 650 °C. Most of the processes that grew the metal burn the ligands of Ru, Rh or Ir, and none confirms the model's growth from a chloride, or of a silicide or an aluminide.", "Against the tabulated enthalpies of 26 whole reactions of 12 precursors (halides, carbonyls and RuO₄), for each molecule of precursor, the mean absolute error was 1.57 eV (47% of the mean size) in rev-vdW-DF2, 1.59 (47%) in r²SCAN+rVV10, 1.94 (57%) in optB88-vdW and 1.76 (52%) in RPBE. Every one was too far uphill in every method, so the methods' spread doesn't show this error. VASP repeated three of them in all but RPBE, and was a further 0.05 to 0.36 eV uphill (2% to 13% of the error). In rev-vdW-DF2, 93 differences between them of over 0.3 eV (5.1 on average) were 15% off, and 95% had the right sign. So rev-vdW-DF2 missed our pass mark (0.5 eV and 15%). For 3 that burn two precursors' ligands, the mean absolute error was 5.53 eV (8.9% of the mean size) in rev-vdW-DF2, 4.46 (7.1%) in r²SCAN+rVV10, 5.67 (9.1%) in optB88-vdW and 4.88 (7.8%) in RPBE. So rev-vdW-DF2 missed our pass mark (the same).", "Against 15 barriers of small molecules on Ru, Rh, Ir and NiAl, derived from measurements (three are those of functionals that match molecular beams, one of them RPBE), the mean absolute error was 0.41 eV (46% of the mean size) in rev-vdW-DF2, 0.50 (55%) in r²SCAN+rVV10, 0.35 (39%) in optB88-vdW and 0.16 (18%) in RPBE. On average rev-vdW-DF2 put the 7 from the gas 0.56 eV (77%) too low, the 5 splittings on the surface 0.29 eV (31%) too low and the 3 recombinations 0.28 eV (22%) too high. In rev-vdW-DF2, 29 differences between them of over 0.2 eV (0.87 on average) were 58% off, and 86% had the right sign. So rev-vdW-DF2 missed our pass mark (0.2 eV and 25%, with differences under 50% off and 85% right in sign). RPBE met it. Trends between faces are barely tested. No measured case had a halogen, a precursor or a large ligand, or was on Mo or a silicide.", "Against 9 binding energies of H, O and small molecules on Ru, Rh and Ir, derived from measurements, the mean absolute error was 0.33 eV (29% of the mean size) in rev-vdW-DF2, 0.49 (43%) in r²SCAN+rVV10, 0.33 (29%) in optB88-vdW and 0.29 (25%) in RPBE. In rev-vdW-DF2, all of them were too strong. RPBE's error is mostly that of NH₃ and two alkanes, which it binds too weakly or not at all. In rev-vdW-DF2, 7 differences between them of over 0.2 eV (0.61 on average) were 25% off, and 100% had the right sign. So rev-vdW-DF2 missed our pass mark (0.2 eV and 25%, with differences under 50% off and 85% right in sign). Trends between faces are barely tested. No measured case had a halogen, a precursor or a large ligand, or was on Mo or a compound."], "this_network": {"fragments": 86, "steps": {"with a saddle": 118, "with no saddle on their lowest proposed path": 2, "with an estimated top": 1}, "layers": 18}, "how_steps_are_given": "Each functional's list is the reaction energy and the barrier (electronic, in eV), and log10 of the rate constant per second at 200, 300 and 400 °C. All are for the bare face, and count from reactants that lie apart, so crowding changes them. A rate is the constant times each reactant's coverage, and a landing's is for one site at its dose's pressure. The bonds and the prefactor are rev-vdW-DF2's, and the prefactor goes with the electronic barrier at 300 °C. The lists of fastest steps rank only scissions, chosen transfers and desorption, and not additions or most other reverse steps, which may be faster.", "cycle": {"simulation": "rev-vdW-DF2's at 50 °C", "outcome": "the cycles deposit an excess of the co-reactant's metal, off the film's composition; a dose converts or removes nearly all of the main solid within reach, so the amounts may depend on that assumed depth; the co-reactant by itself, from the clean face, goes on depositing its own metal", "its last cycle's balance for each Cu atom, to two figures, without traces but with side reactions, which an endless supply of gas can make huge": "Cu(P(CH3)3)Cp(g) + 210 AlH3(N(CH3)3)(g) → CuAl2(s) + 200 Al(s) + 0.84 AlCp(g) + 0.057 cyclo[CH2CH2CH2CHCH](g) + 0.097 CpH(g) + 210 N(CH3)3(g) + P(CH3)3(g) + 310 H2(g)", "route": "One closed route along that cycle's net flows, for one unit of CuAl2. Others run beside it, so its net reaction needn't be the balance.", "net": {"reaction": "Cu(P(CH3)3)Cp(g) + 3 AlH3(N(CH3)3)(g) → CuAl2(s) + AlCp(g) + 3 N(CH3)3(g) + P(CH3)3(g) + 9/2 H2(g)", "electronic energy, and free energy at 200, 300 and 400 °C with each gas at 1 bar, in eV": {"rev-vdW-DF2": [-0.07, -3.48, -4.13, -4.79], "r²SCAN+rVV10": [0.29, -3.12, -3.77, -4.43], "optB88-vdW": [0.4, -3.0, -3.66, -4.31], "RPBE": [-0.73, -4.14, -4.79, -5.45]}, "agreement": "The functionals agree on the sign at 300 °C, where they differ by up to 1.13 eV, or 28% of its mean size.", "by_other_methods": {"about": "Enthalpy at 298 K, partly from measurement. The gases and the solid's free atoms are in each method, in Gaussians, with rev-vdW-DF2's vibrations. The atoms condense by their elements' measured enthalpies of sublimation (CRC Handbook, 2000), and a compound forms from its elements in rev-vdW-DF2. It has no spin–orbit coupling, whose lowering of a heavy atom would put deposition further downhill. No rate or simulation uses it. Against the tabulated enthalpies of 12 reductions of gaseous halides and oxides by H₂, the mean absolute error was 0.46 eV (20% of the mean size) in ωB97M-V, 0.55 (23%) in ωB97M(2) and 0.35 (15%) in CCSD(T). So ωB97M-V missed our pass mark (0.5 eV and 15%). On the 26 reactions by which the slabs' methods were checked, the mean absolute error was 0.72 eV (21% of the mean size) in ωB97M-V, 0.85 (25%) in ωB97M(2) and 0.32 (9.4%) in CCSD(T). On the 3 that burn ligands, the mean absolute error was 1.68 eV (2.7% of the mean size) in ωB97M-V, 1.68 (2.7%) in ωB97M(2) and 0.32 (2.1%) in CCSD(T) (on the 1 that gave a value). No scored case had Rh or Ir.", "enthalpy_at_25_°C_eV": {"CCSD(T)": 0.83, "ωB97M-V": 0.35, "ωB97M(2)": 0.88}}}, "doses": [{"dose": "Cu(P(CH3)3)Cp", "sum": "13/14 CuAl2(s) + Cu(P(CH3)3)Cp(g) → 3/14 Cu9Al4(s) + AlCp(g) + P(CH3)3(g)", "steps": [{"step": "Cu(P(CH3)3)Cp(g) → Cu(P(CH3)3)(Cp)*", "rev-vdW-DF2": [-1.77, 0.0, 3.8, 3.7, 3.7], "r²SCAN+rVV10": [-1.78, 0.0, 3.8, 3.7, 3.7], "optB88-vdW": [-1.93, 0.0, 3.8, 3.7, 3.7], "RPBE": [-0.47, 0.0, 3.2, 2.5, 2.0]}, {"step": "Cu(P(CH3)3)(Cp)* → Cu(P(CH3)3)* + (Cp)*", "rev-vdW-DF2": [-0.89, 0.04, 12.1, 12.2, 12.2], "r²SCAN+rVV10": [-0.95, 0.06, 11.9, 12.0, 12.1], "optB88-vdW": [-0.81, 0.03, 12.2, 12.2, 12.3], "RPBE": [-1.02, 0.01, 12.4, 12.4, 12.4], "bonds_at_the_saddle": "Cu–C 2.60 Å", "log10_prefactor": 12.5}, {"step": "Cu(P(CH3)3)* → Cu* + P(CH3)3*", "rev-vdW-DF2": [0.51, 0.77, 4.7, 6.0, 7.0], "r²SCAN+rVV10": [0.49, 0.94, 2.9, 4.6, 5.8], "optB88-vdW": [0.45, 0.74, 5.0, 6.3, 7.3], "RPBE": [0.7, 0.92, 3.0, 4.7, 5.9], "bonds_at_the_saddle": "Cu–P 2.78 Å", "log10_prefactor": 12.8}, {"step": "P(CH3)3* → P(CH3)3(g)", "rev-vdW-DF2": [1.19, 1.19, 4.4, 6.4, 7.7], "r²SCAN+rVV10": [1.32, 1.32, 3.0, 5.2, 6.8], "optB88-vdW": [1.22, 1.22, 4.0, 6.1, 7.5], "RPBE": [0.5, 0.5, 11.8, 12.5, 12.9], "log10_prefactor": 16.8}, {"step": "Cu* → Cu(s)", "reaction_energy_eV": {"rev-vdW-DF2": -0.4, "r²SCAN+rVV10": -0.4, "optB88-vdW": -0.36, "RPBE": -0.32}}, {"step": "9/14 CuAl2(s) → 1/14 Cu9Al4(s) + Al*", "times": "1/5", "reaction_energy_eV": {"rev-vdW-DF2": 0.19, "r²SCAN+rVV10": 0.25, "optB88-vdW": 0.14, "RPBE": 0.15}}, {"step": "Al* + (Cp)* → Al(Cp)*", "note": "Its lowest proposed path had no saddle. Any further barrier is the height of a pose on that path over the lowest one.", "rev-vdW-DF2": [0.37, 2.2, 4.0, 5.3], "r²SCAN+rVV10": [0.28, 0.96, 2.5, 4.3, 5.5], "optB88-vdW": [0.37, 0.97, 2.4, 4.2, 5.4], "RPBE": [0.07, 1.06, 1.4, 3.4, 4.8], "log10_prefactor": 12.7}, {"step": "Al(Cp)* → AlCp(g)", "rev-vdW-DF2": [1.29, 1.29, 2.9, 5.1, 6.6], "r²SCAN+rVV10": [1.55, 1.55, 0.1, 2.8, 4.7], "optB88-vdW": [1.28, 1.28, 3.0, 5.2, 6.7], "RPBE": [0.85, 0.85, 7.6, 9.0, 9.9], "log10_prefactor": 16.5}, {"step": "2/3 Cu(s) + Al* → 1/3 Cu2Al3(s)", "times": "3/2", "reaction_energy_eV": {"rev-vdW-DF2": -0.34, "r²SCAN+rVV10": -0.48, "optB88-vdW": -0.31, "RPBE": -0.3}}, {"step": "9/19 Cu2Al3(s) → 2/19 Cu9Al4(s) + Al*", "times": "19/18", "reaction_energy_eV": {"rev-vdW-DF2": 0.17, "r²SCAN+rVV10": 0.29, "optB88-vdW": 0.15, "RPBE": 0.12}}, {"step": "CuAl2(s) → CuAl(s) + Al*", "times": "4/5", "reaction_energy_eV": {"rev-vdW-DF2": 0.12, "r²SCAN+rVV10": 0.16, "optB88-vdW": 0.06, "RPBE": 0.08}}, {"step": "9/5 CuAl(s) → 1/5 Cu9Al4(s) + Al*", "times": "4/9", "reaction_energy_eV": {"rev-vdW-DF2": 0.31, "r²SCAN+rVV10": 0.42, "optB88-vdW": 0.28, "RPBE": 0.26}}]}, {"dose": "AlH3(N(CH3)3)", "sum": "3/14 Cu9Al4(s) + 3 AlH3(N(CH3)3)(g) → 27/14 CuAl2(s) + 3 N(CH3)3(g) + 9/2 H2(g)", "steps": [{"step": "AlH3(N(CH3)3)(g) → AlH3(N(CH3)3)*", "times": "3", "rev-vdW-DF2": [-1.75, 0.0, 4.9, 4.9, 4.9], "r²SCAN+rVV10": [-2.0, 0.0, 4.9, 4.9, 4.9], "optB88-vdW": [-1.72, 0.0, 4.9, 4.9, 4.9], "RPBE": [-1.04, 0.0, 4.9, 4.9, 4.9]}, {"step": "AlH3(N(CH3)3)* → AlH3* + N(CH3)3*", "times": "3", "rev-vdW-DF2": [0.2, 0.82, 5.8, 7.2, 8.1], "r²SCAN+rVV10": [0.29, 0.97, 4.1, 5.8, 7.0], "optB88-vdW": [0.2, 0.81, 5.8, 7.2, 8.2], "RPBE": [0.35, 0.73, 6.7, 7.9, 8.8], "bonds_at_the_saddle": "Al–N 3.39 Å", "log10_prefactor": 14.3}, {"step": "N(CH3)3* → N(CH3)3(g)", "times": "3", "rev-vdW-DF2": [7.3, 8.9, 10.0], "r²SCAN+rVV10": [1.06, 1.06, 6.4, 8.1, 9.3], "optB88-vdW": [1.04, 1.04, 6.6, 8.3, 9.5], "RPBE": [13.0, 13.1, 13.1], "log10_prefactor": 17.5}, {"step": "AlH3* → AlH2* + H*", "times": "3", "rev-vdW-DF2": [0.17, 0.44, 9.2, 9.9, 10.5], "r²SCAN+rVV10": [0.26, 0.46, 8.9, 9.7, 10.3], "optB88-vdW": [0.15, 0.48, 8.8, 9.6, 10.2], "RPBE": [0.13, 0.45, 9.1, 9.8, 10.4], "bonds_at_the_saddle": "Al–H 2.83 Å", "log10_prefactor": 13.8}, {"step": "AlH2* → AlH* + H*", "times": "3", "rev-vdW-DF2": [0.18, 0.48, 8.8, 9.6, 10.2], "r²SCAN+rVV10": [0.28, 0.52, 8.3, 9.2, 9.8], "optB88-vdW": [0.14, 0.5, 8.5, 9.3, 9.9], "RPBE": [0.12, 0.47, 8.8, 9.6, 10.2], "bonds_at_the_saddle": "Al–H 2.90 Å", "log10_prefactor": 13.7}, {"step": "AlH* → Al* + H*", "times": "3", "rev-vdW-DF2": [0.03, 0.43, 9.1, 9.8, 10.4], "r²SCAN+rVV10": [0.09, 0.55, 7.8, 8.8, 9.5], "optB88-vdW": [0.0, 0.43, 9.1, 9.8, 10.4], "RPBE": [-0.03, 0.4, 9.4, 10.1, 10.6], "bonds_at_the_saddle": "Al–H 2.84 Å", "log10_prefactor": 13.6}, {"step": "1/14 Cu9Al4(s) + Al* → 9/14 CuAl2(s)", "times": "3", "reaction_energy_eV": {"rev-vdW-DF2": -0.19, "r²SCAN+rVV10": -0.25, "optB88-vdW": -0.14, "RPBE": -0.15}}, {"step": "2 H* → H2*", "times": "9/2", "rev-vdW-DF2": [0.13, 0.76, 5.3, 6.6, 7.6], "r²SCAN+rVV10": [0.1, 0.66, 6.5, 7.6, 8.4], "optB88-vdW": [0.22, 0.9, 3.9, 5.5, 6.6], "RPBE": [0.07, 0.81, 4.8, 6.2, 7.2], "bonds_at_the_saddle": "H–H 1.10 Å", "log10_prefactor": 13.3}, {"step": "H2* → H2(g)", "times": "9/2", "rev-vdW-DF2": [0.05, 0.05, 11.3, 11.2, 11.2], "r²SCAN+rVV10": [0.05, 0.05, 11.3, 11.3, 11.2], "optB88-vdW": [0.06, 0.06, 11.2, 11.1, 11.1], "RPBE": [-0.01, 0.0, 12.0, 11.8, 11.6], "log10_prefactor": 11.7}]}]}, "competing_reactions": {"fastest_steps_of_each_reactant_and_ligand": {"Cu(P(CH3)3)(Cp)*": [{"step": "Cu(P(CH3)3)(Cp)* → Cu(P(CH3)3)* + (Cp)*", "values": "as above"}, {"step": "Cu(P(CH3)3)(Cp)* + H* → Cu(P(CH3)3)* + CpH*", "note": "Its top isn't a converged saddle, but is held where a learned potential's was.", "rev-vdW-DF2": [-1.32, 9.2, 9.6, 9.9], "r²SCAN+rVV10": [-1.59, 0.09, 10.5, 10.7, 10.8], "optB88-vdW": [-1.19, 0.26, 8.7, 9.2, 9.6], "RPBE": [-1.36, 0.32, 8.1, 8.7, 9.1], "log10_prefactor": 11.5}, {"step": "Cu(P(CH3)3)(Cp)* → Cu(Cp)* + P(CH3)3*", "rev-vdW-DF2": [-0.46, 0.35, 8.8, 9.5, 9.9], "r²SCAN+rVV10": [-0.61, 0.39, 8.4, 9.1, 9.7], "optB88-vdW": [-0.39, 0.36, 8.8, 9.5, 9.9], "RPBE": [-0.67, 0.41, 8.2, 9.0, 9.5], "bonds_at_the_saddle": "Cu–P 2.76 Å", "log10_prefactor": 12.6}, {"step": "Cu(P(CH3)3)(Cp)* → Cu(P(CH3)3)Cp(g)", "rev-vdW-DF2": [1.77, 1.77, -0.3, 2.9, 5.1], "r²SCAN+rVV10": [1.78, 1.78, -0.4, 2.7, 4.9], "optB88-vdW": [1.93, 1.93, -2.0, 1.4, 3.8], "RPBE": [0.47, 0.47, 13.0, 13.1, 13.1], "log10_prefactor": 18.4}], "AlH3(N(CH3)3)*": [{"step": "AlH3(N(CH3)3)* → AlH2(N(CH3)3)* + H*", "rev-vdW-DF2": [0.32, 0.65, 6.9, 8.1, 8.9], "r²SCAN+rVV10": [0.43, 0.64, 7.0, 8.2, 9.0], "optB88-vdW": [0.31, 0.69, 6.5, 7.8, 8.6], "RPBE": [0.25, 0.66, 6.9, 8.0, 8.9], "bonds_at_the_saddle": "Al–H 2.58 Å", "log10_prefactor": 13.8}, {"step": "AlH3(N(CH3)3)* → AlH3* + N(CH3)3*", "values": "as above"}, {"step": "AlH3(N(CH3)3)* → AlH3(N(CH3)3)(g)", "rev-vdW-DF2": [1.75, 1.75, -0.1, 3.0, 5.1], "r²SCAN+rVV10": [2.0, 2.0, -2.8, 0.8, 3.3], "optB88-vdW": [1.72, 1.72, 0.2, 3.2, 5.3], "RPBE": [1.04, 1.04, 7.4, 9.2, 10.4], "log10_prefactor": 18.4}], "P(CH3)3*": [{"step": "P(CH3)3* → P(CH3)3(g)", "values": "as above"}, {"step": "P(CH3)3* → P(CH3)2* + CH3*", "rev-vdW-DF2": [-0.2, 1.59, -3.1, -0.2, 1.8], "r²SCAN+rVV10": [-0.12, 1.73, -4.5, -1.4, 0.8], "optB88-vdW": [-0.27, 1.61, -3.3, -0.4, 1.7], "RPBE": [-0.29, 1.74, -4.6, -1.4, 0.8], "bonds_at_the_saddle": "C–P 2.37 Å", "log10_prefactor": 13.8}], "(Cp)*": [{"step": "(Cp)* → cyclo[CCHCHCHCH]* + H*", "rev-vdW-DF2": [0.01, 1.34, -0.6, 1.6, 3.1], "r²SCAN+rVV10": [-0.12, 1.23, 0.6, 2.6, 4.0], "optB88-vdW": [-0.06, 1.34, -0.6, 1.6, 3.1], "RPBE": [0.08, 1.53, -2.6, -0.1, 1.7], "bonds_at_the_saddle": "C–H 1.56 Å", "log10_prefactor": 13.4}, {"step": "(Cp)* → CHCHCHCHCH*", "rev-vdW-DF2": [0.06, 1.49, -2.7, -0.2, 1.7], "r²SCAN+rVV10": [-0.14, 1.49, -2.7, -0.1, 1.7], "optB88-vdW": [-0.01, 1.4, -1.8, 0.6, 2.3], "RPBE": [0.31, 1.61, -4.0, -1.2, 0.8], "bonds_at_the_saddle": "C–C 2.34 Å", "log10_prefactor": 12.9}], "N(CH3)3*": [{"step": "N(CH3)3* → N(CH3)3(g)", "values": "as above"}, {"step": "N(CH3)3* → CH3N(CH2)CH3* + H*", "rev-vdW-DF2": [1.46, -1.1, 1.3, 3.0], "r²SCAN+rVV10": [0.3, 1.49, -1.4, 1.0, 2.8], "optB88-vdW": [0.12, 1.51, -1.7, 0.8, 2.6], "RPBE": [0.28, 1.57, -2.3, 0.3, 2.1], "bonds_at_the_saddle": "C–H 1.51 Å", "log10_prefactor": 14.1}]}, "the_precursor_alone": {"about": "One dose and purge of the precursor on the clean face at 400 °C, in rev-vdW-DF2's simulation.", "gases_given_off_less_taken_up_per_nm2": {"Cu(P(CH3)3)Cp(g)": -18, "P(CH3)3(g)": 18, "AlCp(g)": 10, "CpH(g)": 5.4, "H2(g)": 0.18, "C2H2(g)": 0.17}, "left_on_each_nm2": {"Cu*": 7.0, "cyclo[CCCHCHCH]*": 2.8, "C*": 0.098}, "one_of_its_routes": "Cu(P(CH3)3)Cp(g) → Cu(s) + 2/3 CpH(g) + P(CH3)3(g) + 1/3 cyclo[CCCHCHCH]*", "steps": [{"step": "Cu(P(CH3)3)Cp(g) → Cu(P(CH3)3)(Cp)*", "values": "as above"}, {"step": "Cu(P(CH3)3)(Cp)* → Cu(P(CH3)3)* + (Cp)*", "values": "as above"}, {"step": "Cu(P(CH3)3)* → Cu* + P(CH3)3*", "values": "as above"}, {"step": "(Cp)* → cyclo[CCHCHCHCH]* + H*", "times": "1/3", "values": "as above"}, {"step": "cyclo[CCHCHCHCH]* → cyclo[CCCHCHCH]* + H*", "times": "1/3", "rev-vdW-DF2": [0.32, 1.33, 0.8, 3.0, 4.6], "r²SCAN+rVV10": [0.48, 1.56, -1.7, 0.9, 2.8], "optB88-vdW": [0.19, 1.24, 1.8, 3.8, 5.2], "RPBE": [0.36, 1.26, 1.5, 3.6, 5.0], "bonds_at_the_saddle": "C–H 1.60 Å", "log10_prefactor": 14.7}, {"step": "(Cp)* + H* → CpH*", "times": "2/3", "rev-vdW-DF2": [-0.42, 0.64, 5.4, 6.5, 7.3], "r²SCAN+rVV10": [-0.64, 0.68, 5.0, 6.2, 7.0], "optB88-vdW": [-0.39, 0.67, 5.1, 6.3, 7.1], "RPBE": [-0.34, 0.7, 4.8, 6.0, 6.8], "bonds_at_the_saddle": "C–H 1.63 Å", "log10_prefactor": 12.2}, {"step": "CpH* → CpH(g)", "times": "2/3", "rev-vdW-DF2": [1.52, 1.52, 2.3, 5.0, 6.9], "r²SCAN+rVV10": [1.73, 1.73, 0.1, 3.2, 5.3], "optB88-vdW": [1.57, 1.57, 1.8, 4.6, 6.5], "RPBE": [0.62, 0.62, 12.0, 13.0, 13.1], "log10_prefactor": 18.4}, {"step": "P(CH3)3* → P(CH3)3(g)", "values": "as above"}, {"step": "Cu* → Cu(s)", "values": "as above"}]}, "by_thermodynamics": {"about": "Each reactant's most favourable overall reaction by itself or with the film, whatever its rate, among the calculated solids and this network's gases, by rev-vdW-DF2's free energy at 300 °C.", "Cu(P(CH3)3)Cp": {"reaction": "38/3 CuAl2(s) + Cu(P(CH3)3)Cp(g) → 8/3 Al4C3(s) + 41/3 CuAl(s) + AlP(s) + 7 H2(g)", "electronic energy, and free energy at 200, 300 and 400 °C with each gas at 1 bar, in eV": {"rev-vdW-DF2": [-4.44, -8.19, -8.65, -9.12], "r²SCAN+rVV10": [-5.61, -9.37, -9.83, -10.3], "optB88-vdW": [-6.18, -9.93, -10.39, -10.86], "RPBE": [-0.82, -4.57, -5.03, -5.5]}, "agreement": "The functionals agree on the sign at 300 °C, where they differ by up to 5.36 eV, or 63% of its mean size."}, "AlH3(N(CH3)3)": {"reaction": "4 CuAl2(s) + AlH3(N(CH3)3)(g) → Al4C3(s) + 4 CuAl(s) + AlN(s) + 6 H2(g)", "electronic energy, and free energy at 200, 300 and 400 °C with each gas at 1 bar, in eV": {"rev-vdW-DF2": [-2.93, -6.32, -6.81, -7.31], "r²SCAN+rVV10": [-3.4, -6.79, -7.28, -7.78], "optB88-vdW": [-3.58, -6.97, -7.46, -7.96], "RPBE": [-1.53, -4.92, -5.4, -5.91]}, "agreement": "The functionals agree on the sign at 300 °C, where they differ by up to 2.06 eV, or 31% of its mean size."}}, "decomposition_in_the_gas": {"method": "Single points in Gaussian bases in our DFT code, on PBE0-D3(BJ) structures, for the single steps that a search with the learned potential OrbMol-v2 found likeliest. Saddles have transition-state theory's rates, and bonds that break without one a ceiling, from rejoining at every collision. The rates are for 10 Pa of the vapour in 100 Pa of N2, and are forward ones alone, so less is lost where the products rejoin. Surfaces, chains and routes of several steps aren't counted, and can be far faster. Against 5 measured rates of silanes' and aluminium alkyls' eliminations at high pressure, the rates were off by a mean factor of 18.1 in ωB97M-V, 19.8 in PBE0-D3(BJ) and 86.0 in r²SCAN-D4. As free-energy barriers, in ωB97M-V, 8 differences between them of over 0.2 eV (0.68 on average) were 29% off, and 100% had the right sign. So ωB97M-V missed our pass mark (tenfold, with differences under 50% off and 85% right in sign). No transition metal's rate was checked, nor the slowing at low pressure. These rates aren't in the simulation.", "Cu(P(CH3)3)Cp": {"fastest_at_400_°C": "Cu(P(CH3)3)Cp → CuCp + P(CH3)3", "doubts": ["Some of these results are doubtful; see the notes after them."], "log10 of a ceiling on the calculated channels' forward rate per second at 200, 300 and 400 °C": {"ωB97M-V": [-5.2, -1.2, 1.6], "PBE0-D3(BJ)": [-7.0, -2.7, 0.3], "r²SCAN-D4": [-10.7, -5.7, -2.3], "ωB97M(2)": [-9.4, -4.7, -1.4], "CCSD(T)": [-8.1, -3.6, -0.4]}, "notes_on_the_results": {"doubts": ["ωB97M-V's energy of Cu(P(CH3)3)Cp → CuCp + P(CH3)3 is 26 kJ/mol below CCSD(T)'s 240 (both electronic), so the main value is unsure."]}}, "AlH3(N(CH3)3)": {"fastest_at_400_°C": "AlH3(N(CH3)3) → AlH3 + N(CH3)3", "log10 of a ceiling on the calculated channels' forward rate per second at 200, 300 and 400 °C": {"ωB97M-V": [2.3, 4.2, 5.3], "PBE0-D3(BJ)": [2.3, 4.2, 5.3], "r²SCAN-D4": [2.0, 4.1, 5.2], "ωB97M(2)": [2.2, 4.2, 5.3], "CCSD(T)": [2.1, 4.1, 5.3]}}}}, "simulated_growth": {"about": "Simulated every 25 °C. Growth is the metal's atoms a nm² in the last cycle, and counts from 0.15. It's unlimited, as in chemical vapour deposition, if it's over 30 or if a dose of the precursor by itself still deposits over a quarter as much after 200 to 1,900 s of it, on the shared steps, which lack any traps or routes that this cycle's add. That deposit may then still be changing, by tenfold or more. What one reactant deposits otherwise is named at about that share, and etching is a net loss of the metal. Such rates assume an endless supply of gas. Self-limited growth needn't be saturated, since the cycle may clear the residues that stop a reactant by itself. A window is where growth is self-limited, the metal's share of the deposit is within 9 at.% of the film's, the precursor doesn't go on depositing with its residues, and no foreign solid is named. One is named only if it's favoured at the end of every dose (in unlimited growth, of the precursor's), among the elements and the incomplete set of compounds, nearly all binary, that were calculated. The face also has to hold over one atom a nm² of each of its foreign elements, even if only in whole ligands, so a solid may be favoured within a window too. Of several, the one that gains most for each of its atoms is named, though another may be more stable. All four functionals put every checked deposition from a halide, a carbonyl or RuO4 too far uphill, by about half of its enthalpy's mean size, so a lack of growth, or etching, may be false even where they agree.", "doubt": "As the precursor lands, a ligand already lets go of much of its hold on the metal, so its binding includes that, and its first barriers aren't those of the whole molecule. Whether a search finds such a form is partly chance, and can make similar precursors' binding differ by over 2 eV. The precursor's carbon has no sink in the model's main runs, so any that stays shuts the face, and limits the growth by assumption. A lack of deposition by the precursor alone, or a window's upper end, is therefore no sign that it's stable. In the other limit, if its carbon can also become graphite with no barrier, which may be too easy, the precursor alone first goes on depositing at 325 °C in rev-vdW-DF2. Only bare C atoms and chains become graphite, so any other fragments can jam the face, and delay that by over 100 K. In rev-vdW-DF2 at 50 to 400 °C a dose converts or removes nearly all of the main solid in the one layer within reach, so with a deeper reach it might go on. Near or below the simulated amounts of Cu*, DFT's layers rebuild the face or react, so their saturation is unsure, and a real face may go on reacting.", "rev-vdW-DF2": {"outcomes": {"50 to 75 °C": "the cycles deposit an excess of the co-reactant's metal, off the film's composition; a dose converts or removes nearly all of the main solid within reach, so the amounts may depend on that assumed depth; the co-reactant by itself, from the clean face, goes on depositing its own metal", "100 to 175 °C": "the cycles deposit an excess of the co-reactant's metal, off the film's composition, with solid C favoured; a dose converts or removes nearly all of the main solid within reach, so the amounts may depend on that assumed depth; the co-reactant by itself, from the clean face, goes on depositing its own metal", "200 °C": "the cycles deposit an excess of the co-reactant's metal, off the film's composition; a dose converts or removes nearly all of the main solid within reach, so the amounts may depend on that assumed depth; the co-reactant by itself, from the clean face, goes on depositing its own metal", "225 to 525 °C": "unlimited growth, off the film's composition, with solid C favoured; a dose converts or removes nearly all of the main solid within reach, so the amounts may depend on that assumed depth; the co-reactant by itself, from the clean face, goes on depositing its own metal", "550 to 600 °C": "the cycles deposit an excess of the co-reactant's metal, off the film's composition, with solid AlN favoured; a dose converts or removes nearly all of the main solid within reach, so the amounts may depend on that assumed depth; the co-reactant by itself, from the clean face, goes on depositing its own metal", "625 to 650 °C": "unlimited growth, off the film's composition, with solid C favoured; a dose converts or removes nearly all of the main solid within reach, so the amounts may depend on that assumed depth; the co-reactant by itself, from the clean face, goes on depositing its own metal"}, "°C": [100, 150, 200, 250, 300, 350, 400], "Cu in a cycle": [21, 22, 28, 34, 35, 35, 35], "Al in a cycle": [120000, 1500000, 7900000, 12000000, 12000000, 11000000, 11000000], "Cu from the precursor alone, with no sink for its carbon": [0, 0.0062, 0, 0, 0.012, 0, 0], "Cu from the precursor alone, if its residues can form solids, and its carbon graphite, with no barrier": [0, 0.0062, 0, 0.019, 0.12, 1.6, 8.0], "atoms from AlH3(N(CH3)3) alone, in one dose after a long exposure of the clean face": [120000, 1500000, 7900000, 12000000, 12000000, 11000000, 11000000], "C left in broken ligands by its first dose": [0.013, 0.86, 8.3, 14, 14, 14, 14]}, "r²SCAN+rVV10": {"outcomes": {"50 °C": "growth, off the film's composition; the co-reactant by itself, from the clean face, goes on depositing its own metal", "75 to 100 °C": "the cycles deposit an excess of the co-reactant's metal, off the film's composition, with solid Al4C3 favoured; the co-reactant by itself, from the clean face, goes on depositing its own metal", "125 to 150 °C": "the cycles deposit an excess of the co-reactant's metal, off the film's composition, with solid C favoured; the co-reactant by itself, from the clean face, goes on depositing its own metal", "175 to 250 °C": "the cycles deposit an excess of the co-reactant's metal, off the film's composition, with solid C favoured; a dose converts or removes nearly all of the main solid within reach, so the amounts may depend on that assumed depth; the co-reactant by itself, from the clean face, goes on depositing its own metal", "275 to 300 °C": "the cycles deposit an excess of the co-reactant's metal, off the film's composition, with solid Al4C3 favoured; a dose converts or removes nearly all of the main solid within reach, so the amounts may depend on that assumed depth; the co-reactant by itself, from the clean face, goes on depositing its own metal", "325 to 650 °C": "the cycles deposit an excess of the co-reactant's metal, off the film's composition, with solid AlN favoured; a dose converts or removes nearly all of the main solid within reach, so the amounts may depend on that assumed depth; the co-reactant by itself, from the clean face, goes on depositing its own metal"}, "°C": [100, 150, 200, 250, 300, 350, 400], "Cu in a cycle": [2.1, 1.8, 15, 17, 19, 19, 19], "Al in a cycle": [12000000, 11000000, 77000], "Cu from the precursor alone, with no sink for its carbon": [0.022, 0, 0, 0, 0.026, 0.014, 0], "Cu from the precursor alone, if its residues can form solids, and its carbon graphite, with no barrier": [0.022, 0, 0, 0.016, 0.015, 0.25, 2.0], "atoms from AlH3(N(CH3)3) alone, in one dose after a long exposure of the clean face": [12000000, 11], "still_changing_in_the_last_cycle": "100 and 375 to 450 °C", "C left in broken ligands by its first dose": [0.34, 10, 14, 14, 14, 14, 14]}, "optB88-vdW": {"outcomes": {"50 °C": "unlimited growth, off the film's composition; a dose converts or removes nearly all of the main solid within reach, so the amounts may depend on that assumed depth; the co-reactant by itself, from the clean face, goes on depositing its own metal", "75 °C": "unlimited growth, off the film's composition, with solid C favoured; a dose converts or removes nearly all of the main solid within reach, so the amounts may depend on that assumed depth; the co-reactant by itself, from the clean face, goes on depositing its own metal", "100 °C": "the cycles deposit an excess of the co-reactant's metal, off the film's composition; a dose converts or removes nearly all of the main solid within reach, so the amounts may depend on that assumed depth; the co-reactant by itself, from the clean face, goes on depositing its own metal", "125 to 175 °C": "the cycles deposit an excess of the co-reactant's metal, off the film's composition, with solid C favoured; a dose converts or removes nearly all of the main solid within reach, so the amounts may depend on that assumed depth; the co-reactant by itself, from the clean face, goes on depositing its own metal", "200 to 225 °C": "the cycles deposit an excess of the co-reactant's metal, off the film's composition; a dose converts or removes nearly all of the main solid within reach, so the amounts may depend on that assumed depth; the co-reactant by itself, from the clean face, goes on depositing its own metal", "250 to 325 °C": "unlimited growth, off the film's composition, with solid C favoured; a dose converts or removes nearly all of the main solid within reach, so the amounts may depend on that assumed depth; the co-reactant by itself, from the clean face, goes on depositing its own metal", "350 °C": "the cycles deposit an excess of the co-reactant's metal, off the film's composition; a dose converts or removes nearly all of the main solid within reach, so the amounts may depend on that assumed depth; the co-reactant by itself, from the clean face, goes on depositing its own metal", "375 °C": "the cycles deposit an excess of the co-reactant's metal, off the film's composition, with solid C favoured; a dose converts or removes nearly all of the main solid within reach, so the amounts may depend on that assumed depth; the co-reactant by itself, from the clean face, goes on depositing its own metal", "400 to 650 °C": "unlimited growth, off the film's composition, with solid C favoured; a dose converts or removes nearly all of the main solid within reach, so the amounts may depend on that assumed depth; the co-reactant by itself, from the clean face, goes on depositing its own metal"}, "°C": [100, 150, 200, 250, 300, 350, 400], "Cu in a cycle": [24, 26, 28, 32, 35, 28, 32], "Al in a cycle": [26000, 280000, 1300000, 4300000, 9800000, 78000, 91000], "Cu from the precursor alone, with no sink for its carbon": [0.0053, 0, 0.0095, 0.021, 0, 0, 0], "Cu from the precursor alone, if its residues can form solids, and its carbon graphite, with no barrier": [0.0053, 0, 0.012, 0.019, 0.012, 1.6, 10], "atoms from AlH3(N(CH3)3) alone, in one dose after a long exposure of the clean face": [26000, 280000, 1300000, 4300000, 9500000, 24, 14], "still_changing_in_the_last_cycle": "325 to 400 °C", "C left in broken ligands by its first dose": [0.014, 0.92, 8.8, 14, 14, 14, 16]}, "RPBE": {"outcomes": {"50 to 75 °C": "the cycles deposit an excess of the co-reactant's metal, off the film's composition; the co-reactant by itself, from the clean face, goes on depositing its own metal", "100 to 650 °C": "the cycles deposit an excess of the co-reactant's metal, off the film's composition; a dose converts or removes nearly all of the main solid within reach, so the amounts may depend on that assumed depth; the co-reactant by itself, from the clean face, goes on depositing its own metal"}, "°C": [100, 150, 200, 250, 300, 350, 400], "Cu in a cycle": [18, 19, 20, 21, 24, 25, 25], "Al in a cycle": [16000, 130000, 420000, 810000, 910000, 700000, 500000], "Cu from the precursor alone, with no sink for its carbon": [-0.032, 0, 0.012, 0.024, 0.0062, 0, 0.007], "Cu from the precursor alone, if its residues can form solids, and its carbon graphite, with no barrier": [-0.032, 0, 0.012, 0.025, 0.026, 0.026, 0.27], "atoms from AlH3(N(CH3)3) alone, in one dose after a long exposure of the clean face": [16000, 130000, 420000, 810000, 910000, 700000, 500000], "C left in broken ligands by its first dose": [0, 0, 0.1, 1.8, 5.8, 7.1, 7.3]}, "rev-vdW-DF2, if every adsorbate crowds every other": {"50 to 75 °C": "the cycles deposit an excess of the co-reactant's metal, off the film's composition, with solid Al4C3 favoured; the co-reactant by itself, from the clean face, goes on depositing its own metal", "100 to 225 °C": "the cycles deposit an excess of the co-reactant's metal, off the film's composition, with solid C favoured; a dose converts or removes nearly all of the main solid within reach, so the amounts may depend on that assumed depth; the co-reactant by itself, from the clean face, goes on depositing its own metal", "250 °C": "the cycles deposit an excess of the co-reactant's metal, off the film's composition, with solid Al4C3 favoured; a dose converts or removes nearly all of the main solid within reach, so the amounts may depend on that assumed depth; the co-reactant by itself, from the clean face, goes on depositing its own metal", "275 to 650 °C": "the cycles deposit an excess of the co-reactant's metal, off the film's composition; a dose converts or removes nearly all of the main solid within reach, so the amounts may depend on that assumed depth; the co-reactant by itself, from the clean face, goes on depositing its own metal"}}, "one_simulated_cycle": {"about": "Cycle 100 of rev-vdW-DF2's simulation at 50 °C, on each nm². Only the largest amounts are given.", "doses": [{"dose": "Cu(P(CH3)3)Cp", "gases_given_off_less_taken_up": {"P(CH3)3(g)": 20, "Cu(P(CH3)3)Cp(g)": -20, "AlCp(g)": 16, "CpH(g)": 1.9, "cyclo[CH2CH2CH2CHCH](g)": 0.042, "cyclo[CH2CH2CH2CH2CH2](g)": 0.017}, "left_after_its_purge": {"(Cp)*": 1.6, "cyclo[CH2CH2CHCHCH]*": 1.1, "Al(Cp)*": 0.77, "AlH(Cp)*": 0.36}, "change_in_solids": {"Al(s)": -15, "CuAl(s)": 2.5, "Cu9Al4(s)": 1.9, "CuAl2(s)": -0.065}}, {"dose": "AlH3(N(CH3)3)", "gases_given_off_less_taken_up": {"H2(g)": 6200, "AlH3(N(CH3)3)(g)": -4100, "N(CH3)3(g)": 4100, "AlCp(g)": 1.1, "cyclo[CH2CH2CH2CHCH](g)": 1.1, "AlH2Cp(g)": 0.014}, "left_after_its_purge": {"Al*": 12, "cyclo[CH2CH2CHCHCH]*": 1.6, "H*": 0.77, "AlH3*": 0.14, "AlH2*": 0.083, "cyclo[CH2CH2CH2CH2CH]*": 0.054}, "change_in_solids": {"Al(s)": 4100, "CuAl2(s)": 20, "CuAl(s)": -2.5, "Cu9Al4(s)": -1.9}}]}, "simulated_window_up_to_400_°C": {"rev-vdW-DF2": "none", "r²SCAN+rVV10": "none", "optB88-vdW": "none", "RPBE": "none", "agreement": "No functional has one.", "rev-vdW-DF2, if every adsorbate crowds every other": "none"}}